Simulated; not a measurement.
{"formula": "RbFeIrAs2", "space_group": "I-4m2", "property": "orbital make-up of the electronic states", "method": {"name": "r²SCAN, with Löwdin's projections of the states", "program": "our DFT code", "known_error": "In our tests on 61 crystals, our DFT code and VASP agreed within 0.05 eV on a centre and 1 point on a share nine times in ten, but another choice of orbitals often changes a share by 10 to 60% of itself, and typically moves a centre by 0.1 eV, or by 0.3 for an early metal's d and 0.7 for a metal's p."}, "notes": ["Our DFT code projects the states on free atoms' orbitals, made orthogonal by Löwdin's method, and our own script averages over energy, so counts and shares are approximate.", "A shell's centre is the mean energy of the middle 80% of its filled states, over all its element's atoms, and its marks are the means around their 10% and 90% points. Its count includes its share of the bonds, so a formally empty shell has one too.", "Energies are from the Fermi level, and states are counted down to −12 eV, or −17 for Rb 4p, As 4s and As 4p. A shell may have gaps between its marks, so its centre is a mean and needn't be a level. Weight in a distant band can pull a mark far out, and the centre too.", "Densities of states are of both spins, and are converged to about 5%, except beside narrow peaks and in dips. Those at the Fermi level are averaged over about 0.1 eV, so beside a steep edge they take in its tail.", "The empty d shell of Rb isn't projected on, though those of Ca, Sr and Ba are. So the other atoms' figures take in part of that weight, and can read up to about a fifth higher than they would beside one of those three.", "The rest of the states lies in shells that aren't named, such as most elements' outer s, or in no orbital, as between the atoms. Most metals' empty p shells aren't projected on, so their neighbours' counts and shares take in part of that weight.", "These states are calculated without spin–orbit coupling, which would split Ir 5d and Rb 4p.", "The remaining notes are on the crystal's structure and ground state.", "r²SCAN puts the magnetic metals Cr, Fe and Co too low in energy beside many of their compounds, so one that has been made can seem unstable, most of all where that element is among its competing phases.", "r²SCAN can give a metal moments that are too large, or that the real one lacks, and can choose the wrong order."], "values": {"filled_shells": {"Rb 4p": {"electrons_per_atom": 6.0, "centre_eV": -12.28, "lower_mark_eV": -12.7, "upper_mark_eV": -11.8}, "Fe 3d": {"electrons_per_atom": 6.7, "centre_eV": -2.64, "lower_mark_eV": -4.8, "upper_mark_eV": -0.6}, "Ir 5d": {"electrons_per_atom": 8.1, "centre_eV": -3.38, "lower_mark_eV": -5.5, "upper_mark_eV": -1.0}, "As 4s": {"electrons_per_atom": 1.7, "centre_eV": -11.57, "lower_mark_eV": -12.8, "upper_mark_eV": -6.2}, "As 4p": {"electrons_per_atom": 3.8, "centre_eV": -3.79, "lower_mark_eV": -5.8, "upper_mark_eV": -1.1}}, "states_at_the_fermi_level_per_eV_per_atom": 0.12, "mean_states_per_eV_per_atom_in_ranges_from_the_fermi_level": {"−1.5 to 0 eV": 0.6, "−0.3 to 0 eV": 0.24, "0 to 0.3 eV": 0.094, "0 to 1.5 eV": 0.53}, "shares_at_the_fermi_level_percent": {"Fe 3d": 32, "Ir 5d": 27, "As 4p": 27, "As 4s": 2, "the rest": 12}, "states_at_the_fermi_level_per_eV_per_atom_of_its_element": {"Fe 3d": 0.19, "Ir 5d": 0.16, "As 4s": 0.005, "As 4p": 0.079}}, "structure": {"cell": {"a": 3.983, "c": 14.154}, "sites": [["Rb", "2a", 0, 0, 0], ["Fe", "2c", 0, 0.5, 0.25], ["Ir", "2d", 0, 0.5, 0.75], ["As", "4e", 0, 0, 0.3473]], "relaxed_in": "r²SCAN", "starting_structure": "a calculated one from the Open Quantum Materials Database"}, "ground_state": {"method": "r²SCAN", "program": "our DFT code", "energy_above_hull_meV_per_atom": 41, "magnetic_order": "antiferromagnetic"}, "notes_on_the_results": {"notes": ["Within 1.5 eV of the Fermi level the density of states, per eV and atom and averaged over about 0.1 eV, is highest (1.46) at −0.70 eV. It stays above half of that from −0.88 to −0.53 eV. Within 1.5 eV of the Fermi level it is lowest (0.078) at +0.10 eV."]}, "run_times": {"this_property": ["Our DFT code, r²SCAN single point with density of states (10 atoms, 7×7×7 k-mesh, 2,028-point k-mesh for the density of states, spin-polarised): 98 s on 16 vCPUs (AMD EPYC)."]}}